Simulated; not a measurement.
{"formula": "FePtAs6", "space_group": "C2/m", "property": "spin–orbit splittings at the band edges", "method": {"name": "r²SCAN with spin–orbit coupling", "program": "dft", "known_error": "In our tests on 11 semiconductors with no atom heavier than tellurium, r²SCAN's split-off energies were typically 5% under the measured ones (in Carrier and Wei, arXiv:cond-mat/0403409), while its gaps are usually too narrow, and its spin splittings have had only one test against measurement (Sakano et al., arXiv:1205.3005)."}, "notes": ["The bands, and so the gap, were made self-consistent with spin–orbit coupling, with no atom moved.", "The crystal has an inversion, which with time reversal keeps every level twofold, so no band's spins are split.", "Coordinates of k are in the reciprocal axes of the conventional cell.", "The remaining notes are on the crystal's structure and ground state.", "The ground state's two gaps alone don't show whether spin–orbit coupling has inverted the bands."], "caution": "The crystal's structure or ground state is in some doubt; see the notes after the results.", "values": {"r²SCAN_gap_without_the_coupling_eV": 0.09, "r²SCAN_gap_with_the_coupling_eV": 0.13, "valence_top_at": "Γ", "conduction_bottom_at": "near k = (0.38, 0, −0.14)", "valence_spin_splitting_meV": 0, "valence_spin_splitting_coefficient_α_eV_Å": 0, "conduction_spin_splitting_meV": 0, "conduction_spin_splitting_coefficient_α_eV_Å": 0}, "structure": {"cell": {"a": 11.845, "b": 8.39, "c": 8.408, "beta": 134.77}, "sites": [["Fe", "4e", 0.25, 0.25, 0], ["Pt", "4f", 0.25, 0.25, 0.5], ["As", "4i", 0.1434, 0, 0.2853], ["As", "4i", 0.1662, 0, 0.0143], ["As", "8j", 0.0113, 0.3525, 0.8572], ["As", "8j", 0.1469, 0.1547, 0.6587]], "relaxed_in": "r²SCAN", "starting_structure": "a guess, made by putting other elements into another crystal's structure, and relaxing or resizing it with learned potentials"}, "ground_state": {"method": "r²SCAN", "program": "dft", "energy_above_hull_meV_per_atom": 0, "magnetic_order": "none"}, "notes_on_the_results": {"notes": ["Without the coupling, neither edge is a threefold level that lies clear of the other bands, so no split-off energy is given.", "The remaining notes are on the crystal's structure and ground state.", "In r²SCAN, a gap as narrow as this crystal's is often half the real one, or less."]}, "run_times": {"this_property": ["r²SCAN+SOC single point with band energies (16 atoms, 60 k-points, with a search for the band edges over many further k-points): 1.9 min on 16 vCPUs (Intel Xeon)."]}}